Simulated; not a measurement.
{"what": "Modifying a surface, as before an etch: O replaced by 2 F, on a rearranged form of fluorinated monoclinic ZrO₂(-111), with F", "coverage": "2 exchanges in the cell, which is 1.5 per nm², or 2/3 for each (1×1) cell of the unreconstructed face", "series": "The coverage changes, through 1, 2, 3, 4 and 6 in the cell.", "method": "Plane-wave PAW DFT in our DFT code, with a smooth cutoff centred on 570 eV, a Γ-centred 2×2 mesh, a dipole correction, and Gaussian smearing of 0.02 eV, extrapolated to zero. Slabs and gases were relaxed in r²SCAN+rVV10. RPBE, rev-vdW-DF2 and HSE06 are single points on the r²SCAN+rVV10 structures and lattice, and of those only rev-vdW-DF2 has dispersion. The cell keeps the untreated lattice, so a modified layer can be strained. Energies have no zero-point, thermal or spin–orbit terms, and none is a barrier. Each slab's energy had a search for lower electronic states, spin-polarised ones included (a lighter one in HSE06). Each gas is the lowest of a few shapes, in each functional's own lowest spin, which needn't be the measured ground state.", "starting_surface": "Zr₃₆F₄₈O₄₈, over 133.1 Å². The slab was cut from the bulk crystal, with 3 trilayers, of which the lowest is held. Some of the top layer's O were each exchanged for two F, at places that were sought with the learned potential PET-MAD and ranked in r²SCAN+rVV10. That layer is an oxyfluoride, with about a quarter of the F below the surface. Its back has the same ending, which is held too. All that, and any count in its name, describes the surface as it was first made. A further search with nothing added, on learned potentials and then in DFT, found a rearranged form, which is the start here. Its energy against the first, in eV a cell, is -1.83 in r²SCAN+rVV10, -3.66 in RPBE and -2.19 in rev-vdW-DF2. Back bonds broken: 12 Zr–O and 12 Zr–F. New ones: 8 Zr–F and 9 Zr–O. Some F has gone into the slab, down to 2.4 Å under the first form's top cation. Atoms other than H, N, O, S and halogens that lie over 1.2 Å from the first places that they best match: 1 Zr (up to 2.0 Å; 1 lifted, by up to 1.9). Its top, from which heights count, lies 1.7 Å above the first form's. A real surface needn't have this form.", "search": "Basin hopping with short anneals, on the learned potentials PET-MAD-XS and PET-MAD-S (1.6), which have no spin, tried 4,936 structures, with the added atoms on the surface, in its bonds and beneath it. From the lowest, 200 more were tried on another learned potential. The lowest from a search that began on the surface as it was first made was a start and a candidate too. The lowest structures on like materials and at a neighbouring coverage (after a further search) were also tried here, first on a learned potential. The surface's own atoms could move, but none was added or lost beyond the exchange, which fixes only the net composition. A structure didn't count if a molecule had come off, if two like added atoms had bonded, if one lay among the held atoms, or if it stood over 6 Å above the starting top. DFT calculated 23 of them and relaxed 18, with PET-MAD-S choosing the optimiser's steps. The lowest in this cell needn't be the real surface's form, nor one that it can reach.", "known_errors": "This surface's values haven't been checked against measurements. On elemental metals, r²SCAN+rVV10 overbound 14 measured adatoms by a mean 12% of their bonds (0.41 eV), and RPBE erred by 5%. Against nine measured enthalpies of reactions among main-group gases, the bare electronic energies were off by a mean 2% (0.16 eV) in r²SCAN+rVV10, 8% in RPBE, 5% in rev-vdW-DF2 and 2% in HSE06. Against four of tungsten's fluorides, which also lack spin–orbit coupling, r²SCAN+rVV10 overbound by a mean 7% (0.9 eV). Removal energies haven't been checked against measurements, and aren't etch rates. They can jump by several eV between coverages, with how well the hole heals. Of about 1,600 whose remaining atoms another calculation also reached, a fifth were over 10% lower with the rest in its lowest known form. RPBE's removal energies can be far below the others'. In one test each on Si, TiN and HfO₂, relaxing the slabs in RPBE at its own volume raised them by 1, 5 and 19% (up to 0.65 eV), which closed under a fifth of that difference. A second search, twice as hard and from another seed, ended over 0.05 eV a cell above or below the first in 3 of 78 plain overlayers, and in 33 of 76 rebuilt layers. Those 33 differed by a median 3% of the mean reaction energy (0.04 eV), and four by over 10%. On the same structures and one k-point, VASP differed from our DFT code by a mean 0.7% in both 173 reaction energies (0.01 eV) and 100 removal energies (0.03 eV). Lower structures can still have been missed. A rebuilt layer's shift of levels depends on the structure that its search ended in, which all the methods share. In 76 such layers a second search moved it by a mean 22% (0.24 eV) in r²SCAN+rVV10, and by up to 2 eV, with a change of sign. It moved 78 plain overlayers' shifts by a mean 4%, and seven of those by 0.05 to 0.5 eV.", "lowest_structure_in_r²SCAN+rVV10": "Back bonds broken in the cell, besides those of the atoms that were exchanged: 6 (3 of them to the starting surface's bridging OH, NHₓ or F). Added atoms that lie beneath a neighbour: 1. Atoms other than H, N, O, S and halogens that lie over 1.2 Å from the starting places that they best match: 1 Zr (up to 2.2 Å; 1 lifted by over 1.5 Å, and at most 2.0).", "reaction_energies_eV (negative is downhill)": [{"reaction": "O(surface) + 2 HF(g) → 2 F(surface) + H₂O(g)", "mean_from_the_starting_surface": {"r²SCAN+rVV10": -1.29, "RPBE": -1.36, "rev-vdW-DF2": -1.17, "HSE06": -1.27}, "methods_on_its_sign": "they agree", "mean_from_1_to_2_in_the_cell": {"r²SCAN+rVV10": -1.26, "RPBE": -2.35, "rev-vdW-DF2": -1.39, "HSE06": -1.65}}, {"reaction": "O(surface) + F₂(g) → 2 F(surface) + 1/2 O₂(g)", "mean_from_the_starting_surface": {"r²SCAN+rVV10": -4.43, "RPBE": -4.39, "rev-vdW-DF2": -4.17, "HSE06": -4.47}, "methods_on_its_sign": "they agree"}], "taking_off_an_atom": {"about": "The energy to take one atom of the surface into the gas, alone or with ligands from within 5 Å. PET-MAD-S ranked up to 12 unlike atoms that have enough within that reach, mostly with only their own and the nearest others, and DFT relaxed what the easiest of those left behind. That had no further search, so each value is an upper bound on its reaction's energy in this cell. A lone atom was taken from a modified site. Bonds and moves are net changes, since a like atom can drop into the hole. Only these products were tried.", "from_this_surface": [{"leaves_as": "ZrF₄(g)", "its_unpaired_electrons_in_r²SCAN+rVV10": 0, "energy_eV": {"r²SCAN+rVV10": 2.72, "RPBE": 0.38, "rev-vdW-DF2": 2.04, "HSE06": 1.58}, "methods_on_the_sign": "they agree", "bonds_cut": {"Zr–F": 3}, "its_ligands": "It had 4 of its 4 ligands already.", "atoms_tried": 5, "largest_move_of_the_rest_Å": 0.3}]}, "the_modified_layer": {"about": "All in r²SCAN+rVV10, as means over each group. For the surface's own atoms, two numbers are the values before and after the modification. Bonds are judged by distance. A back bond joins two of the starting surface's atoms, other than H and terminal groups, and counts as broken once it's 25% longer or another atom has gone into it. ICOHP (more negative for a stronger covalent bond, and not a bond energy) and the bond order ICOBI come from our DFT code's own, still provisional projection, and compare only between bonds of the same elements. Bader's charges are left out where their basins are in doubt. Löwdin's depend on the projection, and show only trends. The starting surface already has atoms like the added ones, so which count as added, here and in the structure, goes only by matching their places, and differs from the net change. That also counts any contact that has only slipped across our limit for a bond, with hardly a move.", "added_atoms": [{"atoms": "2 F, bonded to 2 Zr", "height_over_those_Å": 0.45, "Bader_charge_e": -0.75, "Löwdin_charge_e": -0.45, "F–Zr": {"length_Å": 2.106, "range_Å": [2.05, 2.17], "ICOHP_eV": -3.89, "ICOBI": 0.42}}, {"atoms": "1 F, bonded to 3 Zr, with at least one of those over 0.6 Å above it", "height_over_those_Å": -0.4, "Bader_charge_e": -0.8, "Löwdin_charge_e": -0.49, "F–Zr": {"length_Å": 2.289, "range_Å": [2.2, 2.36], "ICOHP_eV": -2.42, "ICOBI": 0.25}}, {"atoms": "1 F, bonded to 1 Zr", "height_over_those_Å": 1.82, "Bader_charge_e": -0.66, "Löwdin_charge_e": -0.4, "F–Zr": {"length_Å": 1.882, "ICOHP_eV": -7.18, "ICOBI": 0.93}}], "net_change_in_the_count_of_F_atoms, by_their_bonds_to_atoms_other_than_H": {"F with 2": 6, "F with 3": -2}, "lowest_and_highest_added_atom_over_the_starting_top_Å": [-4.33, 0.03], "mean_distance_to_the_nearest_like_added_atom_Å": {"F": 2.77}, "the_surface's_atoms": [{"atoms": "4 Zr, bonded to 1 F of the added atoms", "rise_Å": 0.14, "Bader_charge_e": [2.73, 2.75], "change_of_Löwdin_charge_e": 0.03, "back_bonds_an_atom": {"before": 7.0, "kept": 5.8, "broken": 0.5, "lost_in_the_exchange": 0.8}, "kept_back_bonds": {"to": "F, O", "length_Å": [2.168, 2.163], "ICOHP_eV": [-3.78, -3.97], "ICOBI": [0.47, 0.504]}}, {"atoms": "1 Zr, bonded to 2 F of the added atoms", "rise_Å": 0.1, "Bader_charge_e": [2.72, 2.78], "change_of_Löwdin_charge_e": 0.07, "back_bonds_an_atom": {"before": 6.0, "kept": 4.0, "lost_in_the_exchange": 2.0}, "kept_back_bonds": {"to": "F, O", "length_Å": [2.328, 2.252], "ICOHP_eV": [-2.6, -3.34], "ICOBI": [0.32, 0.433]}}, {"atoms": "1 lifted Zr, bonded to 2 F of the added atoms", "rise_Å": 2.04, "Bader_charge_e": [2.78, 2.87], "change_of_Löwdin_charge_e": 0.19, "back_bonds_an_atom": {"before": 7.0, "kept": 2.0, "broken": 4.0, "lost_in_the_exchange": 1.0}, "kept_back_bonds": {"to": "F", "length_Å": [2.151, 2.086], "ICOHP_eV": [-3.48, -4.09], "ICOBI": [0.378, 0.462]}}], "broken_back_bonds_in_the_cell": 6}, "levels_eV": {"about": "The edges are the highest filled and lowest empty levels on the mesh, from the vacuum over the top face. The whole slab's are often states of its untreated back, so the upper half's take only levels with a third or more of their weight above about the starting slab's middle, and can jump by 1 eV or more as a level crosses that share. They are a thin slab's, which may be surface states, and aren't the bulk's ionisation energy or electron affinity.", "edges": {"r²SCAN+rVV10": {"before": {"whole_slab": [-9.17, -4.96], "upper_half": [-9.17, -4.47]}, "after": {"whole_slab": [-8.96, -4.52], "upper_half": [-8.96, -4.14]}}, "HSE06": {"before": {"whole_slab": [-10.05, -4.7], "upper_half": [-10.05, -4.17]}, "after": {"whole_slab": [-9.81, -4.23], "upper_half": [-9.81, -3.77]}}}, "rise_of_the_vacuum_level_over_the_held_atoms'_potential": {"r²SCAN+rVV10": -0.49, "RPBE": -0.44, "rev-vdW-DF2": -0.45, "HSE06": -0.53}}, "other_structures": {"others_that_r²SCAN+rVV10_relaxed_to_within_0.01_to_0.2_eV_a_cell": 6, "some_with_other_sites_or_bonds (which needn't be the next lowest)": [{"r²SCAN+rVV10_energy_above_this_one_eV_a_cell": 0.03, "added_atoms": "2 F bonded to 1 Zr; 1 F bonded to 2 Zr; 1 F bonded to 3 Zr, with at least one of those over 0.6 Å above it. Broken bonds of the surface's own: 5. New ones: 1."}, {"r²SCAN+rVV10_energy_above_this_one_eV_a_cell": 0.09, "added_atoms": "2 F bonded to 1 Zr; 2 F bonded to 2 Zr. Broken bonds of the surface's own: 12. New ones: 11."}, {"r²SCAN+rVV10_energy_above_this_one_eV_a_cell": 0.85, "added_atoms": "2 F bonded to 3 Zr; 1 F bonded to 1 Zr; 1 F bonded to 2 Zr. Broken bonds of the surface's own: 0."}]}, "structure": {"about": "Relaxed in r²SCAN+rVV10, in Cartesian Å, and without its 61 deepest atoms.", "cell": [[11.97, 0.0, 0.0], [-4.981, 11.115, 0.0], [0.0, 0.0, 30.0]], "added": ["F 1.67 6.22 14.57", "F -0.27 4.63 13.11", "F 4.33 5.56 11.21", "F 6.25 4.02 10.21"], "others": ["F -4.16 9.62 14.58", "F 9.83 3.02 13.79", "F -0.75 10.93 13.17", "F 5.05 3.62 12.93", "F 5.92 8.13 12.86", "Zr 7.64 9.29 12.75", "Zr 1.33 5.88 12.75", "F -0.22 7.28 12.55", "F -2.98 7.91 12.47", "F 6.23 10.86 12.45", "F 2.52 4.32 12.42", "Zr 10.21 3.50 12.03", "F 8.00 3.50 12.01", "F 2.42 7.43 11.99", "F -3.18 10.69 11.90", "F 6.79 6.17 11.75", "F 1.23 10.08 11.74", "F 0.17 2.57 11.72", "O 3.18 1.79 11.51", "O -2.21 5.40 11.33", "Zr 4.34 0.04 11.31", "O 4.18 9.30 11.30", "O 9.58 1.69 11.19", "Zr 4.37 3.42 11.18", "O 5.68 1.65 11.02", "F -1.25 9.18 10.91", "Zr 5.14 7.42 10.88", "F 0.41 5.60 10.84", "F 6.66 9.07 10.71", "Zr -1.18 7.08 10.66", "Zr 5.20 10.91 10.63", "Zr 7.61 2.10 10.43", "Zr 2.40 9.17 10.29", "Zr 1.57 2.01 10.27", "Zr 7.96 5.56 10.21", "F 0.74 7.98 9.96", "O 8.10 0.09 9.93", "F 0.06 0.58 9.90", "O -3.09 7.36 9.88", "O 2.60 3.68 9.88", "F 2.81 0.21 9.65", "O 8.70 3.68 9.63", "O 3.53 7.56 9.61", "F 0.48 10.52 9.40", "O 6.21 6.69 9.36", "F -0.10 3.13 9.30", "F 4.57 2.81 8.72", "O -1.08 6.60 8.69", "O 5.15 10.27 8.69", "O 7.25 1.93 8.33", "O 2.39 9.36 8.15", "O -3.94 9.41 8.13", "O 1.74 1.90 8.13", "O 1.70 5.69 8.12", "O 8.12 5.62 8.05", "Zr -2.86 7.60 7.81", "Zr 2.74 3.93 7.80", "Zr 8.45 0.13 7.75", "O 9.74 1.75 7.72", "O -1.50 9.19 7.71", "O 4.14 5.41 7.67", "Zr 2.96 7.24 7.58", "Zr 8.62 3.59 7.53", "Zr -2.72 10.96 7.51", "Zr 6.06 6.08 7.33", "Zr 0.38 9.76 7.31", "Zr -0.28 2.36 7.30", "O 4.25 0.47 7.26", "O -1.43 4.16 7.23"]}, "run_times": ["r²SCAN+rVV10 relaxation of the starting surface in our DFT code, with other functionals' single points, 2 runs (132 atoms): 1,147 to 1,765 s each on 16 vCPUs (AMD EPYC, AMD EPYC 9755).", "r²SCAN+rVV10 relaxations of a gas in our DFT code, with other functionals' single points, 5 runs (2 to 5 atoms): 143 to 1,851 s each on 8 vCPUs (AMD EPYC, Intel Xeon).", "r²SCAN+rVV10 relaxations with the treatment undone, in our DFT code (132 atoms): 266 s on 16 vCPUs (AMD EPYC).", "HSE06 single points in our DFT code, from r²SCAN+rVV10's states, 2 runs (132 to 134 atoms): 3,235 to 5,299 s each on 32 vCPUs (AMD EPYC 9755, Intel Xeon).", "basin hopping on the learned potentials PET-MAD-XS and PET-MAD-S (1.6), 4 runs (134 atoms): 1,386 to 2,364 s each on 16 vCPUs (AMD EPYC).", "random changes to structures, with no calculation: 8 s on 4 vCPUs (Intel Xeon).", "relaxations with a learned potential, and not DFT, 3 runs (134 atoms): 2 to 46 s each on one shared H100.", "r²SCAN+rVV10 relaxations of a coverage's candidates in our DFT code, with other functionals' single points, 2 runs (134 atoms): 1,325 to 10,447 s each on 16 vCPUs (AMD EPYC 9755, Intel Xeon).", "r²SCAN+rVV10 relaxations of the surfaces that products leave behind, in our DFT code, with other functionals' single points (129 atoms): 2,110 s on 16 vCPUs (Intel Xeon)."]}